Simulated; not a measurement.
{"material": "amorphous Si₈₆Zn₁₄ oxide", "nominal_atomic_percent": {"O": 65.03, "Si": 30.07, "Zn": 4.9}, "how_its_cells_were_made": "The learned potential PET-MAD-S 1.6 cooled 6 melts of about 100 atoms (starting temperature 4200 to 4500 K) at 93 to 99 K/ps, with its pressure corrected to DFT's, to 45% of their starting temperature, and then to 300 K in a few ps. VASP, in r²SCAN+rVV10 without spin, then relaxed each glass's atoms and volume at 0 K. Springs kept the hot anions from pairing. So fast a quench leaves more disorder than a real glass has, and the composition may really crystallise or unmix.", "cell": "Number 6 of 6. One cell's values scatter about the glass's.", "atoms_in_the_cell": {"O": 65, "Si": 30, "Zn": 5}, "structure": {"method": "A learned potential's quench, last relaxed in r²SCAN+rVV10 by our DFT code.", "cubic_cell_side_angstrom": 11.353, "positions_angstrom": {"O": [[9.17, 1.49, 0.94], [10.22, 4.65, 4.27], [10.16, 6.89, 7.2], [8.35, 7.54, 3.19], [1.24, 10.7, 6.95], [1.66, 0.22, 9.61], [1.12, 8.07, 7.15], [3.82, 7.56, 5.49], [1.86, 8.73, 3.87], [4.6, 1.1, 1.53], [0.96, 5.99, 8.72], [10.26, 4.06, 6.84], [8.04, 5.01, 2.75], [10.24, 1.08, 3.61], [4.05, 1.23, 10.2], [8.33, 6.63, 0.6], [10.5, 5.3, 0.57], [8.87, 5.25, 9.8], [9.09, 9.78, 10.88], [7.27, 0.32, 11.1], [0.38, 3.25, 10.93], [3.94, 3.36, 0.34], [3.75, 8.55, 0.8], [8.25, 0.01, 4.65], [1.92, 7.27, 1.86], [7.91, 2.83, 10.36], [5.27, 3.22, 3.15], [5.11, 7.65, 10.04], [3.43, 10.16, 5.56], [3.54, 5.39, 8.98], [8.36, 2.66, 3.68], [4.05, 8.92, 3.18], [1.25, 4.67, 1.86], [8.16, 8.15, 5.84], [3.86, 10.02, 9.95], [6.18, 7.03, 4.46], [6.79, 2.46, 1.27], [6.73, 9.45, 3.88], [0.78, 5.58, 6.05], [6.28, 4.94, 9.77], [10.21, 7.47, 10.36], [2.03, 10.17, 1.75], [1.67, 1.02, 3.38], [7.85, 3.66, 7.97], [10.78, 3.06, 2.06], [6.27, 0.68, 3.27], [2.85, 3.29, 3.89], [8.69, 8.61, 8.48], [5.73, 6.28, 6.87], [8.17, 10.61, 2.02], [0.66, 2.97, 5.14], [3.67, 5.31, 2.31], [8.99, 2.01, 6.1], [2.57, 1.32, 5.75], [2.54, 7.8, 9.79], [7.99, 4.42, 5.48], [2.25, 1.32, 0.8], [4.49, 5.09, 4.8], [6.18, 6.76, 1.74], [6.67, 9.16, 0.51], [10.31, 9.43, 6.55], [3.61, 0.14, 7.82], [0.03, 0.46, 1.4], [2.35, 5.67, 11.19], [11.1, 9.53, 8.99]], "Si": [[7.36, 10.87, 3.4], [7.71, 6.46, 2.14], [7.82, 10.29, 0.43], [4.07, 4.26, 3.5], [1.56, 0.34, 1.92], [9.77, 8.89, 9.7], [7.78, 1.79, 0.21], [9.28, 8.25, 6.99], [7.41, 8.05, 4.43], [1.92, 2.15, 4.53], [11.22, 4.33, 5.54], [3.8, 8.53, 10.52], [3.75, 1.79, 0.34], [2.34, 5.76, 1.47], [2.7, 11.26, 6.51], [7.69, 4.18, 9.49], [0.09, 4.02, 0.94], [5.74, 1.91, 2.35], [8.99, 1.44, 4.59], [0.32, 9.48, 7.44], [10.33, 1.52, 2.05], [2.58, 8.72, 2.27], [8.73, 3.55, 6.65], [3.24, 0.05, 9.4], [8.66, 4.23, 4.0], [9.56, 6.13, 10.96], [5.03, 6.46, 5.47], [3.26, 8.83, 4.67], [0.43, 6.59, 7.29], [2.29, 6.2, 9.65]], "Zn": [[0.91, 1.6, 10.5], [4.5, 4.31, 10.27], [5.19, 6.39, 8.57], [5.48, 8.6, 1.97], [6.53, 7.27, 11.19]]}}, "density": {"method": "The volume that VASP's r²SCAN+rVV10 gave after the learned potential's quench.", "known_error": "It was 4% from the measured density (root mean square) in 45 oxide glasses and dense films.", "g_per_cm3": 2.51}, "thermal_conductivity": {"method": "Calculated by the harmonic theory of Allen and Feldman, in r²SCAN+rVV10 without spin, by our plane-wave PAW DFT code. That relaxed the cell's atoms again at its volume, to 0.003 eV/Å, and found its force constants by perturbation theory, at 500 eV and Γ. They were interpolated to 4×4×4 wavevectors, with the long-ranged forces of the Born charges. A mode's diffusivity sums its couplings to the others by the heat flux, and we gave that sum's delta function a Gaussian's standard deviation of 1.5 meV, which is four spacings of the lower half of the modes. The modes have Bose–Einstein statistics, and the structure is frozen at every temperature. Anharmonicity, the long free paths of sound waves, any electrons' heat and a film's interfaces are left out.", "known_error": "It usually reads low, and it failed its check on films. For about 55 bulk oxide glasses at room temperature, it gave a median 0.8 of the measured value, and 0.65 to 1.1 for eight in ten. About a quarter of those were measured as diffusivities, which we multiplied by our own heat capacities. For 19 oxide and nitride films the median was 0.8 too, but that range was 0.5 to 1.6, and it predicted the changes between one laboratory's films no better than assuming none. In–Zn and In–Ga–Zn oxides read 0.45 to 0.75, and no oxide of Hf or Zr could be checked. Other temperatures are nearly unchecked, and the cold values can be much lower still, as Si₃N₄'s was at 100 K.", "at_300_k_w_per_m_k": 0.868, "along_x_y_and_z_at_300_k_w_per_m_k": [0.688, 1.0, 0.916], "by_temperature_w_per_m_k": {"100 K": 0.448, "150 K": 0.61, "200 K": 0.723, "250 K": 0.806, "300 K": 0.868, "400 K": 0.955, "500 K": 1.01, "600 K": 1.05}}, "dielectric_response": {"method": "Perturbation theory in r²SCAN+rVV10 by our DFT code, on a shifted 2×2×2 mesh, with the ions' part from the harmonic modes at Γ. One soft mode can dominate that part in a cell.", "known_error": "These weren't themselves checked against measurements. In 356 oxide cells both constants were a median 2% above those of a method in VASP, whose static constant erred by about 25% against measured oxides. That one was 1.6 to 1.8 times too high for five of nine films with much La or Zr, and only 0.4 to 0.6 of the four highest measured constants, those of Nb₂O₅, SrTa₂O₆, LaLuO₃ and a bismuth borate.", "electronic_dielectric_constant": 2.26, "static_dielectric_constant": 4.47, "mean_born_charges_e": {"O": -1.63, "Si": 3.21, "Zn": 1.86}}, "run_times": ["r²SCAN+rVV10 relaxation, perturbation theory with a field and Allen–Feldman sums in our DFT code (100 atoms): 404 s on 16 vCPUs (AMD EPYC)."]}